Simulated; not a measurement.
{"formula": "Ba2CaMoO6", "space_group": "C2/m", "property": "electric field gradients and quadrupole couplings", "method": {"name": "r²SCAN", "program": "dft", "known_error": "In our tests on 74 crystals, 83 quadrupole couplings of various elements lay typically 10% from the measured ones, and within 25% four times in five, though small ones can be far off."}, "notes": ["The gradients are for atoms at rest. Vzz is the tensor's principal value of largest size. A coupling is the size of eQVzz/h, for the isotope's tabulated quadrupole moment Q (Stone, IAEA, INDC(NDS)-0833, 2021). A site's number counts its element's sites in the structure's order.", "The remaining notes are on the crystal's structure and ground state.", "The gap in r²SCAN is typically 20 to 30% too narrow, by our tests."], "caution": "Some of these results are doubtful; see the notes after them.", "structure": {"cell": {"a": 10.265, "b": 5.923, "c": 5.954, "beta": 125.35}, "sites": [["Ba", "4i", 0.2498, 0, 0.7487], ["Ca", "2a", 0, 0, 0], ["Mo", "2d", 0, 0.5, 0.5], ["O", "4i", 0.2721, 0, 0.2339], ["O", "8j", 0.0197, 0.2708, 0.2925]], "relaxed_in": "r²SCAN", "starting_structure": "a calculated one from the Open Quantum Materials Database"}, "values": {"sites": {"Ba": {"Vzz_1e21_V_per_m2": -2.07, "asymmetry": 0.68, "isotope": "137Ba", "quadrupole_coupling_size_MHz": 11.8, "highest_NQR_line_MHz": 6.35}, "Ca": {"Vzz_1e21_V_per_m2": 0.25, "asymmetry": 0.91, "isotope": "43Ca", "quadrupole_coupling_size_MHz": 0.248, "highest_NQR_line_MHz": 0.048}, "Mo": {"Vzz_1e21_V_per_m2": 0.31, "asymmetry": 0.31, "isotope": "95Mo", "quadrupole_coupling_size_MHz": 0.165, "highest_NQR_line_MHz": 0.049}, "O1": {"Vzz_1e21_V_per_m2": -0.38, "asymmetry": 0.89, "Vzz_axis": "at 35° to its shortest bond (to Mo)", "isotope": "17O", "quadrupole_coupling_size_MHz": 0.237, "highest_NQR_line_MHz": 0.064}, "O2": {"Vzz_1e21_V_per_m2": -0.36, "asymmetry": 0.31, "Vzz_axis": "at 19° to its shortest bond (to Mo)", "isotope": "17O", "quadrupole_coupling_size_MHz": 0.22, "highest_NQR_line_MHz": 0.065}}}, "ground_state": {"method": "r²SCAN", "program": "dft", "energy_above_hull_meV_per_atom": 0, "magnetic_order": "none"}, "notes_on_the_results": {"notes": ["By Löwdin's projections, O1's p orbital along the axis of Vzz holds 1.64 electrons, and the two across it 1.64 each on average; O2's p orbital along the axis of Vzz holds 1.64 electrons, and the two across it 1.64 each on average. These counts move charge from anions to cations, so they compare only between sites with like neighbours, and to about 0.03 electron. In our tests an imbalance of under 0.2 electron followed the gradient poorly.", "Where the asymmetry is near 1, Vzz's sign and axis say little.", "The remaining notes are on the crystal's structure and ground state.", "The crystal's relaxation began in space group P2_1/c with 20 atoms in the primitive cell, and ended within 0.03 Å of the higher symmetry of space group C2/m."]}, "run_times": {"this_property": ["r²SCAN single point with electric field gradients (10 atoms, 280 k-points): 19 s on 4 vCPUs (Intel Xeon).", "r²SCAN single point (10 atoms, 280 k-points): 21 s on 4 vCPUs (Intel Xeon).", "Together these used 2.7 vCPU-minutes."]}}